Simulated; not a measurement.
{"formula": "Pt2ScO6", "space_group": "P-31m", "property": "band gap", "method": {"name": "HSE06, without phonons or spin–orbit coupling", "program": "dft", "known_error": "In our tests HSE06 and r²SCAN disagreed on which magnets are half-metals, as on Co₂MnSi and Co₂FeSi, and we have no test of one spin's gap against measurement."}, "notes": ["HSE06 exaggerates a metal's splitting of the spins, and can make a half-metal of one that really has no such gap, or no moments.", "The calculation keeps the crystal's symmetry, so it could miss a gap that needs orbitals or charges to order, or atoms to pair.", "Spin–orbit coupling, which is left out, can open a gap in a partly filled 4d or 5d shell.", "The remaining notes are on the crystal's structure and ground state.", "Without a U, r²SCAN can turn an insulating oxide or halide with moments into a metal.", "r²SCAN can give a metal moments that are too large, or that the real one lacks, and can choose the wrong order."], "caution": "The crystal's structure or ground state is in some doubt; see the notes after the results.", "structure": {"cell": {"a": 5.151, "c": 4.454}, "sites": [["Pt", "2c", "1/3", "2/3", 0], ["Sc", "1b", 0, 0, 0.5], ["O", "6k", 0.3456, 0, 0.2375]], "relaxed_in": "r²SCAN", "starting_structure": "a calculated one from the Alexandria database"}, "values": {"band_gap_eV": 0.0, "gap_of_one_spin_eV": 3.62, "sizes_of_the_largest_moments_within_atomic_spheres_μB": {"Pt": 0.15, "O": 0.1}}, "ground_state": {"method": "r²SCAN", "program": "dft", "energy_above_hull_meV_per_atom": 93, "band_gap_eV": 0.0, "band_gap_with_spin_orbit_eV": 0.0, "magnetic_order": "ferromagnetic"}, "notes_on_the_results": {"notes": ["It is a half-metal in HSE06: the majority spin has a gap of 3.62 eV, with the Fermi level about 0.4 eV above the gap's lower edge.", "In r²SCAN it is a half-metal too.", "The remaining notes are on the crystal's structure and ground state.", "The Pt ions lie on a symmetry axis and, by a rough count from the net moment, may have their d level partly filled. Uniform strains that split it led to no clearly lower state, but no run started from a Jahn–Teller distortion that alternates from ion to ion. So r²SCAN could have missed a gap that needs such a distortion, or an order of the orbitals or charges.", "Spin–orbit coupling takes the ground state's density of states at the Fermi level from 0.48 to 0.63 per eV per atom. So large a change may come from a sharp peak, and is then unreliable."]}, "run_times": {"this_property": ["HSE06 single point with band energies (9 atoms, 150 k-points, bands at 11 k-points, spin-polarised): 57 s on 16 vCPUs (AMD EPYC).", "PBEsol+U single point (9 atoms, 36 k-points, spin-polarised): 6 s on 4 vCPUs (AMD EPYC).", "HSE06 single point (9 atoms, 150 k-points, spin-polarised): 23 s on 16 vCPUs (AMD EPYC).", "Together these used 22 vCPU-minutes."]}}